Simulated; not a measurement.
{"material": "amorphous SiO₂/largely crystalline HfO₂ with an oxide layer of 75% Sm and 25% Rb", "family": "dipole layers between amorphous silica and largely crystalline hafnia", "design": {"dopant": "Rb", "codopant": "Sm", "share": 75}, "added_cations_1e14_per_cm2": {"Rb": 1.81, "Sm": 5.44}, "method": "Learned potentials made this structure. NEP89 quenched the two films, and PET-MAD relaxed them, and then, with every mass set to 25 u, melted the middle of the stack at 5000 K, held it at 3200 K for 4.5 ps, cooled it to 1400 K in 9 ps and then to 100 K, and relaxed it. r²SCAN in our DFT code at 500 eV (PAW, Γ point, dipole correction) then relaxed it for up to 12 steps, towards 0.12 eV/Å. Atoms tagged 0 stayed where the potentials put them, and those tagged 2 moved as one body. The undoped stacks' and crystalline oxides' values were calculated beforehand in our DFT code, with the same PAW files. A threshold shift is the vacuum step of a blank, which is the same stack with a layer of HfO₂, less this stack's. The learned potential is poor for open 4f shells, so it melted Y in place of Sm, and only the DFT relaxation tells the two apart. There Sm is trivalent, with its 4f electrons held in the core, so their levels are left out of the gap.", "check_against_measurements": "This method missed its check: for six elements, differences between mean shifts were 0.32 V off, where 0.25 was allowed and predicting no change gives 0.44. That supports a large change's direction, and not its size. The other quantities are unchecked. No measured shift was compared for Rb. No measured shift was compared for Sm.", "limits": "There is no silicon channel, gate metal or fixed charge, and the layer was put at the interface by hand. The potentials have no explicit long-range electrostatics. PET-MAD's energies favour large dipoles more than r²SCAN's do, so it probably exaggerates differences between layers. The slab's free faces can set its gap. The melt's height is fixed by an assumed volume for each oxide, which the added thickness mostly repeats.", "note": "This is one small glass. Its step scatters from glass to glass by 0.6 to 1.2 V, depending on the layer, so only the mean of many is a prediction. A state's shares are as our DFT code divides it among the atoms, and another division would give other shares.", "caution": "Some of these results are doubtful; see the notes after them.", "zero_of_the_shifts": "The blank only adds HfO₂ to HfO₂, which should shift nothing, yet its vacuum step lies 0.26 ± 0.05 V from that of the stack with no layer, for an unknown cause. So the zero of these shifts is unsure by about that much, and those from the blank were mostly more negative than the measured ones.", "threshold_shift_of_all_cells_V": {"mean": -0.799, "standard_error": 0.088, "cells": 126, "mean_from_the_stack_with_no_layer": -0.53}, "r2SCAN": {"vacuum_step_hafnia_less_silica_eV": -1.384, "slab_gap_eV": 3.413, "highest_filled_state_shares": {"O": 0.95, "Si": 0.0, "Hf": 0.0, "Sm": 0.05, "Rb": 0.0}, "lowest_empty_state_shares": {"O": 0.39, "Si": 0.0, "Hf": 0.59, "Sm": 0.01, "Rb": 0.01}, "threshold_shift_V": -0.209, "largest_force_left_eV_per_angstrom": 0.113, "dopants": {"Rb": {"effective_coordination_number": 6.39, "oxygen_bond_angstrom": 3.026, "share_of_its_oxygens_on_Si": 0.47, "share_of_its_oxygens_on_Hf": 0.6}, "Sm": {"effective_coordination_number": 4.3, "oxygen_bond_angstrom": 2.258, "share_of_its_oxygens_on_Si": 0.63, "share_of_its_oxygens_on_Hf": 0.26}}, "Si_O_Si_bridges": 41, "oxygens_on_one_Si": 14, "O_O_bonds": 0}, "structure_from_the_learned_potentials": {"cell_angstrom": [10.5, 10.5, 30.0], "elements": "O O O Si O O Si O O Si Si Si O O Si Si O Si O Si O Si Si Si O O Si O Si O O O Si Si O O Si O O Si O O Si O O O O O O O O O O Si O Si Si O O Si O O O O O O O O Si O O O O O O O Hf Hf Hf Hf Hf Hf O Hf O Hf O O O O Hf O Hf O O O Hf O O Hf O O O O O O Hf Hf O O O O Hf Hf O O O O O O O O O O Hf O O O O O Hf Hf Hf Hf O Hf O Hf O O O O O Hf O O O Sm Sm O Rb O O O O Sm Rb O O Sm Sm Sm", "tags": "100100001000001110111101111100100010100001000010111100110001100001110101211222212111111212221122221122111111212121212111212221212211222212121221111111111111111111", "positions_angstrom": [[9.485, 0.054, 11.305], [1.394, 6.51, 7.735], [8.62, 4.161, 5.478], [0.352, 6.838, 11.535], [8.257, 10.079, 9.018], [5.277, 7.773, 5.95], [3.845, 8.242, 6.518], [9.301, 0.424, 6.916], [5.139, 8.372, 10.472], [4.896, 7.31, 9.228], [1.675, 0.043, 9.103], [8.517, 4.153, 8.606], [9.757, 8.275, 7.649], [2.667, 0.768, 8.066], [8.075, 10.093, 10.621], [6.952, 2.173, 11.345], [2.155, 3.033, 11.534], [6.628, 7.547, 6.804], [9.322, 6.359, 11.912], [9.294, 1.254, 12.431], [4.081, 2.065, 10.228], [5.454, 8.537, 14.645], [4.367, 3.67, 6.52], [6.253, 7.958, 11.58], [7.655, 8.738, 11.366], [6.701, 6.476, 11.132], [8.004, 5.576, 11.41], [0.745, 8.189, 12.309], [2.022, 5.938, 6.353], [6.277, 7.185, 8.37], [6.856, 0.586, 11.031], [3.202, 4.806, 6.386], [3.911, 0.792, 7.056], [8.727, 9.536, 7.567], [6.436, 2.812, 9.92], [3.847, 7.892, 8.121], [2.741, 8.852, 15.806], [3.892, 2.138, 6.098], [4.679, 3.568, 8.11], [0.535, 7.675, 8.456], [0.061, 2.708, 6.647], [7.517, 4.728, 12.691], [7.195, 4.681, 6.148], [7.486, 8.92, 6.736], [1.434, 8.998, 8.7], [0.747, 5.16, 5.636], [1.363, 7.993, 15.746], [3.81, 9.864, 6.275], [0.233, 7.067, 9.921], [8.541, 2.475, 11.628], [5.721, 8.023, 13.101], [0.297, 1.516, 12.962], [7.202, 4.192, 7.686], [10.064, 4.243, 6.297], [4.762, 4.884, 12.831], [6.101, 4.161, 13.326], [5.148, 2.332, 9.038], [7.341, 6.294, 6.087], [0.371, 0.977, 8.902], [2.944, 1.66, 11.294], [2.121, 0.318, 10.649], [2.702, 7.331, 5.763], [9.688, 4.899, 7.749], [8.979, 2.593, 8.722], [5.714, 4.137, 5.67], [6.302, 4.114, 14.911], [2.568, 3.092, 14.752], [8.378, 4.818, 10.048], [9.943, 1.676, 7.771], [4.209, 5.994, 9.793], [5.21, 1.019, 8.052], [3.315, 0.932, 12.675], [9.989, 0.858, 24.522], [4.786, 0.138, 19.33], [4.09, 1.288, 17.086], [1.24, 3.252, 22.506], [2.992, 4.669, 22.988], [1.24, 2.006, 24.094], [8.245, 7.251, 24.097], [0.082, 8.667, 17.162], [6.492, 4.67, 22.987], [2.93, 0.439, 18.549], [5.482, 10.155, 14.659], [8.423, 8.26, 20.52], [2.92, 9.283, 17.353], [6.017, 1.282, 18.025], [8.772, 9.175, 18.685], [8.251, 8.5, 22.515], [0.957, 4.693, 18.72], [1.241, 5.779, 22.707], [9.992, 9.915, 23.0], [1.243, 8.501, 22.514], [9.584, 0.489, 19.338], [9.78, 4.018, 14.936], [9.996, 8.547, 24.477], [2.991, 8.549, 24.47], [8.241, 2.004, 24.092], [2.989, 3.301, 24.462], [2.778, 2.212, 19.699], [9.867, 5.974, 18.941], [9.99, 3.3, 24.468], [4.74, 0.531, 22.703], [6.452, 4.163, 20.863], [7.864, 6.806, 19.347], [5.53, 7.828, 18.599], [9.917, 9.833, 20.89], [4.749, 8.703, 20.166], [4.55, 3.347, 20.395], [4.743, 5.783, 22.699], [10.126, 7.145, 20.683], [6.489, 3.3, 24.458], [3.026, 4.518, 20.854], [2.989, 9.917, 22.996], [7.232, 8.085, 17.621], [2.996, 6.106, 24.516], [6.589, 9.263, 20.89], [8.243, 0.527, 22.708], [0.699, 0.032, 18.223], [6.711, 9.987, 17.407], [10.207, 2.201, 20.074], [2.991, 0.861, 24.518], [9.873, 4.564, 20.831], [1.239, 0.529, 22.709], [4.738, 3.257, 22.504], [6.49, 9.918, 22.996], [8.578, 4.304, 18.424], [6.493, 6.107, 24.515], [2.713, 9.737, 20.443], [8.247, 3.251, 22.506], [8.244, 5.78, 22.704], [8.245, 3.402, 20.17], [1.578, 8.008, 20.442], [4.739, 2.006, 24.088], [4.744, 7.253, 24.094], [9.992, 6.105, 24.52], [9.992, 4.666, 22.992], [6.039, 2.624, 12.618], [1.243, 7.252, 24.098], [0.925, 7.475, 18.623], [6.494, 8.549, 24.468], [3.321, 7.233, 20.436], [4.742, 8.505, 22.512], [6.488, 0.86, 24.516], [1.238, 3.542, 20.243], [9.255, 7.0, 17.203], [8.348, 0.772, 13.586], [7.75, 1.547, 19.381], [0.911, 3.592, 13.604], [3.9, 1.444, 14.816], [5.383, 3.113, 18.675], [3.319, 5.162, 16.782], [2.487, 10.165, 14.854], [9.32, 9.491, 15.948], [1.332, 5.629, 12.043], [7.232, 1.925, 16.514], [8.107, 3.866, 16.163], [9.203, 7.05, 14.455], [6.673, 7.975, 15.592], [4.005, 7.994, 15.193], [3.308, 4.924, 11.328], [7.581, 0.079, 15.39], [1.454, 10.104, 12.891]]}, "structure_after_r2SCAN": {"cell_angstrom": [10.5, 10.5, 30.0], "elements": "O O O Si O O Si O O Si Si Si O O Si Si O Si O Si O Si Si Si O O Si O Si O O O Si Si O O Si O O Si O O Si O O O O O O O O O O Si O Si Si O O Si O O O O O O O O Si O O O O O O O Hf Hf Hf Hf Hf Hf O Hf O Hf O O O O Hf O Hf O O O Hf O O Hf O O O O O O Hf Hf O O O O Hf Hf O O O O O O O O O O Hf O O O O O Hf Hf Hf Hf O Hf O Hf O O O O O Hf O O O Sm Sm O Rb O O O O Sm Rb O O Sm Sm Sm", "tags": "100100001000001110111101111100100010100001000010111100110001100001110101211222212111111212221122221122111111212121212111212221212211222212121221111111111111111111", "positions_angstrom": [[9.462, 0.007, 11.324], [1.394, 6.51, 7.735], [8.62, 4.161, 5.478], [0.327, 6.784, 11.517], [8.257, 10.079, 9.018], [5.277, 7.773, 5.95], [3.845, 8.242, 6.518], [9.301, 0.424, 6.916], [5.126, 8.316, 10.516], [4.896, 7.31, 9.228], [1.675, 0.043, 9.103], [8.517, 4.153, 8.606], [9.757, 8.275, 7.649], [2.667, 0.768, 8.066], [8.069, 10.036, 10.616], [6.97, 2.113, 11.278], [2.088, 2.9, 11.533], [6.628, 7.547, 6.804], [9.31, 6.28, 11.924], [9.271, 1.24, 12.407], [4.074, 2.104, 10.237], [5.584, 8.372, 14.685], [4.367, 3.67, 6.52], [6.268, 7.873, 11.591], [7.653, 8.672, 11.345], [6.695, 6.394, 11.13], [7.987, 5.496, 11.448], [0.706, 8.112, 12.331], [2.022, 5.938, 6.353], [6.277, 7.185, 8.37], [6.843, 0.531, 10.988], [3.202, 4.806, 6.386], [3.911, 0.792, 7.056], [8.727, 9.536, 7.567], [6.464, 2.776, 9.869], [3.847, 7.892, 8.121], [2.913, 8.742, 15.852], [3.892, 2.138, 6.098], [4.679, 3.568, 8.11], [0.535, 7.675, 8.456], [0.061, 2.708, 6.647], [7.486, 4.667, 12.757], [7.195, 4.681, 6.148], [7.486, 8.92, 6.736], [1.434, 8.998, 8.7], [0.747, 5.16, 5.636], [1.548, 7.854, 15.77], [3.81, 9.864, 6.275], [0.209, 7.055, 9.912], [8.552, 2.451, 11.554], [5.795, 7.89, 13.13], [0.245, 1.455, 13.024], [7.202, 4.192, 7.686], [10.064, 4.243, 6.297], [4.751, 4.841, 12.847], [6.052, 4.033, 13.294], [5.148, 2.332, 9.038], [7.341, 6.294, 6.087], [0.371, 0.977, 8.902], [2.96, 1.582, 11.299], [2.151, 0.256, 10.645], [2.702, 7.331, 5.763], [9.688, 4.899, 7.749], [8.979, 2.593, 8.722], [5.714, 4.137, 5.67], [6.125, 3.708, 14.867], [2.631, 3.038, 14.787], [8.368, 4.772, 10.066], [9.943, 1.676, 7.771], [4.246, 5.953, 9.71], [5.21, 1.019, 8.052], [3.389, 0.879, 12.674], [10.116, 0.69, 24.522], [4.91, -0.005, 19.392], [4.252, 1.121, 17.13], [1.367, 3.084, 22.506], [3.12, 4.501, 22.988], [1.367, 1.838, 24.094], [8.373, 7.083, 24.098], [0.227, 8.53, 17.174], [6.619, 4.502, 22.987], [3.066, 0.291, 18.563], [5.633, 9.979, 14.716], [8.551, 8.122, 20.514], [3.088, 9.096, 17.423], [6.158, 1.094, 18.07], [8.932, 9.019, 18.655], [8.378, 8.332, 22.515], [1.055, 4.522, 18.721], [1.369, 5.611, 22.707], [10.12, 9.747, 23.0], [1.37, 8.333, 22.514], [9.726, 0.335, 19.344], [9.765, 4.008, 15.02], [10.123, 8.379, 24.477], [3.118, 8.381, 24.47], [8.368, 1.836, 24.092], [3.116, 3.134, 24.463], [2.885, 2.062, 19.684], [9.972, 5.815, 18.946], [10.117, 3.132, 24.468], [4.868, 0.363, 22.704], [6.578, 3.992, 20.884], [7.967, 6.668, 19.358], [5.607, 7.637, 18.607], [10.049, 9.676, 20.889], [4.861, 8.535, 20.176], [4.676, 3.161, 20.395], [4.87, 5.615, 22.699], [10.241, 6.986, 20.67], [6.616, 3.132, 24.458], [3.156, 4.34, 20.852], [3.116, 9.749, 22.997], [7.318, 7.894, 17.656], [3.123, 5.938, 24.516], [6.713, 9.082, 20.878], [8.37, 0.359, 22.708], [0.837, -0.129, 18.224], [6.845, 9.793, 17.452], [10.34, 2.035, 20.094], [3.118, 0.693, 24.519], [9.998, 4.404, 20.841], [1.366, 0.361, 22.709], [4.866, 3.089, 22.504], [6.618, 9.75, 22.996], [8.678, 4.159, 18.481], [6.62, 5.939, 24.515], [2.829, 9.574, 20.44], [8.374, 3.084, 22.506], [8.371, 5.612, 22.704], [8.369, 3.223, 20.205], [1.687, 7.859, 20.438], [4.867, 1.839, 24.088], [4.871, 7.085, 24.094], [10.119, 5.937, 24.52], [10.12, 4.498, 22.992], [5.992, 2.567, 12.49], [1.37, 7.084, 24.099], [1.071, 7.288, 18.607], [6.621, 8.381, 24.468], [3.418, 7.074, 20.459], [4.869, 8.337, 22.512], [6.616, 0.692, 24.517], [1.358, 3.382, 20.25], [9.356, 6.87, 17.206], [8.226, 0.858, 13.513], [7.887, 1.366, 19.421], [0.928, 3.576, 13.636], [4.183, 1.526, 14.807], [5.549, 2.944, 18.699], [3.155, 5.314, 16.891], [2.702, 10.086, 14.953], [9.669, 9.382, 15.783], [1.311, 5.572, 11.996], [7.387, 1.761, 16.593], [8.025, 3.835, 16.206], [9.39, 6.907, 14.476], [6.81, 7.762, 15.615], [4.145, 7.833, 15.248], [3.311, 4.814, 11.243], [7.786, -0.075, 15.385], [1.481, 10.025, 13.047]]}, "notes_on_the_results": {"known_limit": "Where our DFT code holds a lanthanide's 4f shell in the core, it uses pslibrary's PAW files with an added f projector. That projector was set by agreement with VASP, so a repeat in VASP isn't wholly independent. "}, "run_times": ["melt and quench of 2 cells with the learned potential PET-MAD, 64 runs (162 atoms): 2,104 to 6,999 s each on 4 vCPUs (AMD EPYC, Intel Xeon).", "r²SCAN relaxation in our DFT code, 127 runs (162 atoms): 196 to 1,359 s each on 16 vCPUs (AMD EPYC, Intel Xeon).", "HSE06 single point in our DFT code, 4 runs (162 atoms): 490 to 1,117 s each on 16 vCPUs (AMD EPYC, Intel Xeon)."]}